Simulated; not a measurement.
{"formula": "La2NiRh3Ga4", "space_group": "P-4m2", "property": "relaxed structure and formation energy", "method": {"name": "r²SCAN", "program": "dft", "known_error": "On magnetic metals in our tests, it missed measured formation enthalpies by 0.08 eV per atom and volumes by 2% on average. Its competing phases and elements may have used any of our builds. Put on one zero, their energies agreed within 0.13 meV per atom in nine of ten, but about one magnetic run in fifty ended in another state."}, "notes": ["A learned potential took the relaxation's first steps, and DFT finished it. No distortion of lower symmetry was looked for, except any that an order of spins or orbitals brings, so the crystal may be unstable against one.", "The hull is built from a list of measured and predicted phases of these elements, in the same method. Most of those were relaxed by a learned potential and then loosely by DFT, which in a few left the potential's cell as it was.", "In our tests the cohesive energies of 22 transition metals missed by 0.4 eV per atom on average, and a compound carries its elements' errors in proportion.", "The states at the Fermi level are averaged over about 0.1 eV.", "A label such as Rh1 counts that element's sites, in the structure's order.", "The formation energy is relative to double hcp La, ferromagnetic fcc Ni, fcc Rh and α-Ga.", "Our list of phases has no other structure of this formula, so none was compared."], "caution": "Some of these results are doubtful; see the notes after them.", "values": {"formation_energy_eV_per_atom": -0.782, "energy_above_hull_meV_per_atom": 40, "cohesive_energy_eV_per_atom": 4.8, "band_gap_eV": 0.0, "states_at_fermi_level_per_eV_per_atom": 0.6, "unenhanced_sommerfeld_coefficient_mJ_per_K2_per_mol_of_atoms": 1.42, "density_g_per_cm3": 8.29, "volume_Å3_per_atom": 18.51, "magnetic_order": "ferromagnetic", "kind_of_order_is_decided_in_this_method": false, "net_moment_μB_per_formula_unit": 0.24, "dimensions_of_bonding": 3, "is_polar": false, "nearest_neighbours_Å": {"Ni–Ga": 2.45, "Rh–Ga": 2.45, "La–Ga": 3.27}, "neighbours": {"La": "8 Ga (4 at 3.27 and 4 at 3.38 Å), 2 Ni at 3.27 Å and 6 Rh at 3.27 Å", "Ni": "4 Ga at 2.45 Å, 4 Rh at 3.01 Å and 4 La at 3.27 Å [distorted cuboctahedron]", "Rh1": "4 Ga at 2.45 Å, 4 Ni at 3.01 Å and 4 La at 3.27 Å", "Rh2": "5 Ga (4 at 2.52 and 1 at 2.54 Å) and 4 La at 3.27 Å", "Ga1 and Ga2": "4 Rh at 2.52 Å, 4 Ga at 3.01 Å and 4 La at 3.38 Å", "Ga3": "2 Ni at 2.45 Å, 3 Rh (2 at 2.45 and 1 at 2.54 Å) and 4 La at 3.27 Å"}, "lowest_mixture_of_other_formulas": [{"formula": "LaRh2Ga2", "space_group": "I4/mmm", "share_of_atoms": 0.5, "formation_energy_eV_per_atom": -0.9, "structure_is_from": "OQMD"}, {"formula": "LaNiRhGa2", "space_group": "P4/nmm", "share_of_atoms": 0.5, "formation_energy_eV_per_atom": -0.745, "structure_is_from": "OQMD"}], "energy_above_that_mixture_meV_per_atom": 40}, "structure": {"cell": {"a": 4.262, "c": 10.191}, "sites": [["La", "2g", 0, 0.5, 0.2432], ["Ni", "1a", 0, 0, 0], ["Rh", "1b", 0.5, 0.5, 0], ["Rh", "2g", 0, 0.5, 0.6316], ["Ga", "1c", 0.5, 0.5, 0.5], ["Ga", "1d", 0, 0, 0.5], ["Ga", "2g", 0, 0.5, 0.8804]], "relaxed_in": "r²SCAN", "before_relaxation": {"source": "a calculated one from the Alexandria database", "space_group": "P-4m2", "cell": {"a": 4.296, "c": 10.269}, "sites": [["La", "2g", 0, 0.5, 0.2424], ["Ni", "1a", 0, 0, 0], ["Rh", "1b", 0.5, 0.5, 0], ["Rh", "2g", 0, 0.5, 0.6322], ["Ga", "1c", 0.5, 0.5, 0.5], ["Ga", "1d", 0, 0, 0.5], ["Ga", "2g", 0, 0.5, 0.8787]]}}, "notes_on_the_results": {"notes": ["The magnetic order is undecided, since the lowest states are too close to rank with confidence. DFT often gives a metal weak moments that the real one lacks, so this one's may not be real."]}, "run_times": {"relaxation_and_ground_state": ["The learned potential PET-OMat, first guess at the structure, which DFT may not use (10 atoms): 9 s on 4 vCPUs (Intel Xeon).", "r²SCAN single point, 6 runs (10 atoms): from 9 s (192 k-points, light settings) to 31 s (256 k-points, spin-polarised, light settings) on 4 vCPUs (AMD EPYC), summing to 2.1 min.", "r²SCAN single point, 7 runs (spin-polarised): from 17 s (20 atoms, 96 k-points, light settings) to 52 s (20 atoms, 128 k-points, light settings) on 16 vCPUs (AMD EPYC), summing to 3.5 min.", "r²SCAN relaxation, 2 runs (10 atoms, 196 k-points, spin-polarised, 5 steps): 27 to 30 s each on 16 vCPUs (AMD EPYC).", "r²SCAN single point with band energies (10 atoms, 486 k-points, bands at 126 k-points, spin-polarised): 32 s on 16 vCPUs (AMD EPYC).", "Together these used 88 vCPU-minutes."]}}